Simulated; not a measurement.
{"formula": "Sr3In2As4", "space_group": "C2/m", "property": "band gap", "method": {"name": "HSE06, without phonons or spin–orbit coupling, but for the values that name the coupling", "program": "dft", "known_error": "In our tests on 27 semiconductors to which it gave under 1 eV, HSE06 missed the measured gap by 0.2 eV on average."}, "notes": ["Coordinates of k are in the reciprocal axes of the conventional cell."], "caution": "The crystal's structure or ground state is in some doubt; see the notes after the results.", "structure": {"cell": {"a": 14.509, "b": 4.353, "c": 10.821, "beta": 128.52}, "sites": [["Sr", "2a", 0, 0, 0], ["Sr", "4i", 0.3779, 0, 0.2264], ["In", "4i", 0.3072, 0, 0.6572], ["As", "4i", 0.0902, 0, 0.3727], ["As", "4i", 0.3105, 0, 0.8977]], "relaxed_in": "r²SCAN+rVV10", "starting_structure": "a calculated one from the Alexandria database"}, "values": {"band_gap_eV": 0.7, "gap_type": "indirect", "valence_top_at": "zone-boundary point k = (0, 0, 0.5)", "conduction_bottom_at": "zone-boundary point k = (1, 0, 0)", "least_direct_gap_eV": 0.97, "least_direct_gap_at": "Γ", "band_gap_with_spin_orbit_eV": 0.69}, "ground_state": {"method": "r²SCAN+rVV10", "program": "dft", "energy_above_hull_meV_per_atom": 60, "band_gap_eV": 0.39, "magnetic_order": "none"}, "notes_on_the_results": {"notes": ["The gap with spin–orbit coupling is HSE06's, less the 0.01 eV that the coupling takes from the gap in r²SCAN on this structure.", "The remaining notes are on the crystal's structure and ground state.", "The crystal lies 60 meV per atom above another structure of this formula, one built by analogy with a form of Sr₃In₂P₄, in space group Pnnm."]}, "run_times": {"this_property": ["HSE06 single point with band energies (9 atoms, 60 k-points, bands at 3 k-points): 15 s on 16 vCPUs (AMD EPYC).", "r²SCAN single point, 2 runs (9 atoms): 9 s (40 k-points) and 14 s (160 k-points) on 4 vCPUs.", "r²SCAN single point with band energies (9 atoms, 108 k-points, bands at 156 k-points): 12 s on 16 vCPUs (AMD EPYC).", "r²SCAN single point with band energies (9 atoms, 108 k-points, bands at 45 k-points): 28 s on 4 vCPUs (Intel Xeon).", "r²SCAN+SOC single point with band energies (9 atoms, 60 k-points, with a search for the band edges over many further k-points): 9 s on 16 vCPUs (AMD EPYC).", "Together these used 13 vCPU-minutes.", "Of these, the runs added for a study of the band edges with spin–orbit coupling (methods run: r²SCAN, r²SCAN+SOC) used 9.0 vCPU-minutes.", "A calculation may also rest on runs that weren't added for it."]}}